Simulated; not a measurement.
{"formula": "AgMnIn4S8", "space_group": "R3m", "property": "magnetic ground state among collinear orders", "method": {"name": "r²SCAN", "program": "dft", "known_error": "On metals of V to Ni other than oxides and halides in our tests, it told rightly whether a magnet has a net moment or is an antiferromagnet in 82 of 96, made strong magnets' net moments 14% too large on average, and gave moments to 13 of 22 that have no magnetic order. Its competing phases and elements may have used one too. Put on one zero, their energies agreed within 0.13 meV per atom in nine of ten, but about one magnetic run in fifty ended in another state."}, "notes": ["The moments are spins alone, and a site's is that within a sphere whose radius is about 0.4 of its atom's shortest bond.", "A label such as S4 counts that element's sites, in the structure's order.", "The polarisation is averaged over about 0.1 eV.", "Without a U, r²SCAN can turn an insulating sulfide or selenide with moments into a metal, as r²SCAN did GaV₄S₈ in our tests, though most such metals had no gap in HSE06 either.", "r²SCAN can give a metal moments that are too large, or that the real one lacks, and can choose the wrong order."], "caution": "Some of these results are doubtful; see the notes after them.", "structure": {"cell": {"a": 7.628, "c": 18.514}, "sites": [["Ag", "3a", 0, 0, 0], ["Mn", "3a", 0, 0, 0.3742], ["In", "3a", 0, 0, 0.7569], ["In", "9b", 0.16, 0.84, 0.2146], ["S", "3a", 0, 0, 0.1364], ["S", "3a", 0, 0, 0.6211], ["S", "9b", 0.1517, 0.8483, 0.4628], ["S", "9b", 0.1815, 0.8185, 0.9656]], "relaxed_in": "r²SCAN", "starting_structure": "a calculated one from the Alexandria database"}, "values": {"magnetic_order": "ferromagnetic", "kind_of_order_is_decided_in_this_method": true, "net_moment_μB_per_formula_unit": 4.0, "magnetisation_T": 0.15, "site_moments_μB": {"Ag": -0.05, "Mn": 3.89, "S4": -0.06}, "spin_polarisation_at_fermi_level_percent": 100, "whole_band_gap_of_the_insulating_spin_eV": 0.94, "list_of_orders": [{"order": "parallel spins", "energy_meV_per_magnetic_atom": 0}, {"order": "spins opposed in all of the Mn–Mn pairs at 7.58 Å", "energy_meV_per_magnetic_atom": 14.1}, {"order": "spins opposed in 1/6 of the Mn–Mn pairs at 7.58 Å", "energy_meV_per_magnetic_atom": 28}, {"order": "spins opposed in 1/3 of the Mn–Mn pairs at 7.58 Å", "energy_meV_per_magnetic_atom": 51}]}, "ground_state": {"method": "r²SCAN", "program": "dft", "energy_above_hull_meV_per_atom": 23}, "notes_on_the_results": {"notes": ["By their coarse meshes of k-points, the list's energies can be several meV off.", "This is the lowest state found from seven collinear starts. The list's distances and energies, per Mn, are from rougher runs with fewer k-points, on the structure relaxed from parallel spins. With the full k-points, and relaxed only where that promised a gain, the best other state lies 15.9 meV per Mn higher. The list leaves out further states, from +80 up.", "The Mn ions lie on a symmetry axis and, by a rough count from the net moment, may have their d level partly filled. Uniform strains that split it led to no clearly lower state, but no run started from a Jahn–Teller distortion that alternates from ion to ion. So r²SCAN could have missed a gap that needs such a distortion, or an order of the orbitals or charges.", "It is a half-metal, with its gap in the minority spin."]}}